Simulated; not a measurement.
{"formula": "LaAlO3", "space_group": "R-3c", "property": "vacancy", "of": {"defect": "Al vacancy", "charge": 0}, "method": {"name": "r²SCAN supercell, relaxed in a fixed cell", "program": "dft", "known_error": "In 25 pure metals the vacancy's energy was 0.3 eV from the measured one on average and up to 1.1 eV off, and five vacancies other than O's in compounds with a gap were 0.2 to 1.1 eV too low; no alloy or metallic compound was checked, and of magnetic compounds only two oxides, whose O vacancies were 0.3 and 0.9 eV too high."}, "notes": ["It is in a supercell of 80 atoms that repeats every 10.7 Å.", "In the compound the chemical potential of Al is at most its element's, and wherever it is lower, the vacancy costs less by as much.", "Only the neutral defect was calculated, though in a crystal with a gap a charged one may cost less.", "The remaining notes are on the crystal's structure and ground state.", "The gap in r²SCAN is typically 20 to 30% too narrow, by our tests."], "caution": "Some of these results are doubtful; see the notes after them.", "values": {"formation_energy_with_its_atom_put_in_its_element_eV": 13.02, "the_same_with_no_atom_moved_eV": 14.35, "element_as": "fcc Al (space group Fm-3m)", "change_of_net_moment_muB": 1.0}, "structure": {"cell": {"a": 5.368, "c": 13.11}, "sites": [["La", "6a", 0, 0, 0.25], ["Al", "6b", 0, 0, 0], ["O", "18e", 0.4704, 0, 0.25]], "relaxed_in": "r²SCAN", "starting_structure": "a measured one from the Crystallography Open Database"}, "ground_state": {"method": "r²SCAN", "program": "dft", "energy_above_hull_meV_per_atom": 0, "magnetic_order": "none"}, "notes_on_the_results": {"notes": ["Relaxing moves the nearest atoms: 6 O by between 0.45 Å inwards and 0.22 Å outwards. The distances that shorten by 0.4 Å or more, to under 3.6 Å, are 1 O–O from 2.70 to 1.34 Å, 1 O–O from 3.81 to 3.38 Å and 1 O–O from 4.02 to 3.47 Å.", "The crystal's gap in r²SCAN is 4.38 eV, and the vacancy leaves 1.0 empty states in it, about 0.8 eV above the valence band. Its filled levels lie up to about 0.1 eV above the valence band.", "Many real oxides, nitrides and halides trap a hole on one or two anions beside a cation's vacancy, and a functional without exact exchange tends to spread it. So such a vacancy's empty levels may lie much deeper in the gap, and nothing here shows that it is a shallow acceptor.", "A learned potential (PET-OMat) gave DFT its first guess. It also pushed the atoms around this vacancy to look for other minima, and the lowest that it reached in that way led DFT to the form that counts. Such a search can miss a still lower one. Three further starting structures for DFT had a new bond between two of the vacancy's anions. Those gave no clearly lower form. Also relaxed: the same site from its first guess, 0.13 eV higher (its largest move is La's 0.15 Å)."]}, "run_times": {"this_property": ["The learned potential PET-OMat, relaxations of a supercell with a vacancy (79 atoms, 1 defect position): 1.8 min on 16 vCPUs (Intel Xeon).", "r²SCAN relaxation in a fixed cell, 11 runs (9 k-points): from 18 s (79 atoms, 5 steps) to 3.5 min (79 atoms, spin-polarised, 16 steps) on 16 vCPUs (AMD EPYC), summing to 14 min.", "r²SCAN single point, 17 runs (79 atoms, spin-polarised): from 20 s (9 k-points) to 92 s (16 k-points) on 16 vCPUs (AMD EPYC), summing to 13 min.", "r²SCAN single point, 2 runs (10 atoms): 4 s (72 k-points) and 5 s (128 k-points) on 4 vCPUs (AMD EPYC).", "Together these used 7.7 vCPU-hours.", "Its runs, timed or not, include those on the perfect crystal, but not any shared ones behind its element's energy."]}}